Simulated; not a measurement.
{"formula": "Sr2Mg5Au3", "space_group": "Cmc2_1", "property": "Bader charges", "method": {"name": "r²SCAN, with Bader's analysis of the density", "program": "our DFT code", "known_error": "In our tests on over 100 crystals, our DFT code's and VASP's mean charges of an element differed by 0.01 e in the median, and by about 0.3 e at most, in perchlorates, where our DFT code's match a calculation with all the electrons."}, "notes": ["Sites are numbered by element in the order of the structure's list, and are given only where an element's atoms differ by 0.05 e or more.", "A Bader charge is not an oxidation state: in a salt it's usually smaller, and in an alloy it also counts how the atoms share the space.", "Our own script averages the atoms' charges, and gives any maximum of the density on a bond between two like atoms of a non-metal or metalloid to those atoms.", "Electrons between the atoms, as in an electride, count as an atom's unless the density has a maximum there.", "The values leave out spin–orbit coupling."], "values": {"mean_charges_e": {"Sr": 1.31, "Mg": 1.22, "Au": -2.91}, "charges_of_unlike_sites_e": {"Mg1": 0.99, "Mg2": 1.44, "Mg3": 1.11, "Mg4": 1.26, "Mg5": 1.31, "Au1": -2.66, "Au2": -3.31, "Au3": -2.76}, "mean_basin_volumes_Å3": {"Sr": 20.1, "Mg": 11.2, "Au": 48.3}}, "structure": {"cell": {"a": 4.564, "b": 27.637, "c": 7.641}, "sites": [["Sr", "4a", 0, 0.0263, 0], ["Sr", "4a", 0, 0.324, 0.0661], ["Mg", "4a", 0, 0.0967, 0.3807], ["Mg", "4a", 0, 0.2082, 0.8763], ["Mg", "4a", 0, 0.2114, 0.2617], ["Mg", "4a", 0, 0.3668, 0.5495], ["Mg", "4a", 0, 0.4434, 0.1686], ["Au", "4a", 0, 0.1134, 0.7502], ["Au", "4a", 0, 0.2653, 0.5695], ["Au", "4a", 0, 0.4545, 0.7975]], "relaxed_in": "r²SCAN", "starting_structure": "a calculated one from the Alexandria database"}, "ground_state": {"method": "r²SCAN", "program": "our DFT code", "energy_above_hull_meV_per_atom": 55, "magnetic_order": "none"}, "run_times": {"this_property": ["Our DFT code, r²SCAN single point with Bader charges (20 atoms, 288 k-points): 37 s on 16 vCPUs (AMD EPYC)."]}}